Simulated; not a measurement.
{"formula": "NaTaO3", "space_group": "Pnma", "property": "elastic stiffness", "method": {"name": "r²SCAN, from the stresses under strains of about 1% with the atoms relaxed, at 0 K", "program": "dft", "known_error": "In our tests of r²SCAN on semiconductors and insulators without moments, the bulk modulus was typically 6% from the measured one (167 crystals), and the shear modulus 4%, mostly too high (57)."}, "notes": ["The constants are the independent ones, in Voigt's notation, with x along a and y in the plane of a and b.", "The first three moduli are a polycrystal's, as Hill's means of Reuss's and Voigt's bounds, and they give the sound speeds and the Debye temperature. The hydrostatic bulk modulus is a single crystal's, in the limit of zero pressure. The minimum conductivity is Cahill's estimate of what vibrations alone would carry in the same solid fully disordered, at high temperature, and isn't the crystal's.", "An elastically stable crystal can still have unstable vibrations.", "The values leave out spin–orbit coupling.", "The remaining notes are on the crystal's structure and ground state.", "In a wide-gap oxide of Ti, V, Nb, Ta, Mo or W, the gap in r²SCAN is typically 0 to 15% below the measured edge of absorption, by our tests.", "With spin–orbit coupling a gap in r²SCAN is usually too narrow, so it needn't be nearer the real one than the gap without."], "values": {"bulk_modulus_GPa": 134, "shear_modulus_GPa": 103, "young_modulus_GPa": 247, "poisson_ratio": 0.19, "elastically_stable": true, "elastic_constants_GPa": {"C11": 269, "C12": 75.3, "C13": 86.1, "C22": 309, "C23": 32.6, "C33": 250, "C44": 92.4, "C55": 128, "C66": 93.5}, "density_g_per_cm3": 7.15, "hydrostatic_bulk_modulus_GPa": 134, "bulk_modulus_bounds_GPa": [134, 135], "shear_modulus_bounds_GPa": [102, 105], "universal_anisotropy_index": 0.17, "bulk_over_shear_modulus": 1.3, "young_moduli_along_x_y_z_GPa": [226, 287, 222], "linear_compressibilities_along_x_y_z_per_TPa": [2.09, 2.42, 2.97], "longitudinal_sound_speed_km_per_s": 6.17, "transverse_sound_speed_km_per_s": 3.8, "mean_sound_speed_km_per_s": 4.19, "debye_temperature_K": 550, "minimum_lattice_thermal_conductivity_W_per_m_K": 1.5}, "measured": ["Measured: density 7.119 g/cm³ (perovskite type, X-ray cell volume).", "Measured: density 7.127 g/cm³ (single crystal)."], "structure": {"cell": {"a": 5.522, "b": 7.77, "c": 5.455}, "sites": [["Na", "4c", 0.0258, 0.25, 0.5047], ["Ta", "4a", 0, 0, 0], ["O", "4c", -0.0139, 0.25, 0.0693], ["O", "8d", 0.2129, 0.5355, 0.2881]], "relaxed_in": "r²SCAN", "starting_structure": "a measured one from the Crystallography Open Database"}, "ground_state": {"method": "r²SCAN", "program": "dft", "energy_above_hull_meV_per_atom": 0, "magnetic_order": "none"}, "run_times": {"this_property": ["r²SCAN relaxation in a fixed cell for the elastic constants, 7 runs (20 atoms, 90 k-points): from 11 s (1 step) to 62 s (4 steps) on 4 vCPUs, summing to 4.9 min."]}}